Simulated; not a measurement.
{"formula": "TlAg2AlSe4", "space_group": "I-4", "property": "refractive index and optical absorption", "method": {"name": "r²SCAN+rVV10 by independent particles, moved to HSE06's gap, without excitons, local fields, phonons or spin–orbit coupling", "program": "dft", "known_error": "In our tests on 54 crystals with direct gaps over 1.2 eV, it missed the refractive index measured below the gap by 3% on average, while Abbe numbers were about a quarter too high, and absorption near the edge was often only half the measured."}, "notes": ["The onsets share the error of HSE06's gap. In our tests on 80 compounds of Cu or Ag, HSE06 missed the measured gap by 0.35 eV on average, and was usually too narrow.", "The remaining notes are on the crystal's structure and ground state.", "r²SCAN+rVV10 puts Cu's and Ag's filled d levels too high, so such a compound's gap is typically 0.6 to 1.1 eV too narrow, and can close."], "caution": "Some of these results are doubtful; see the notes after them.", "structure": {"cell": {"a": 6.06, "c": 11.517}, "sites": [["Tl", "2a", 0, 0, 0], ["Ag", "2b", 0, 0, 0.5], ["Ag", "2c", 0, 0.5, 0.25], ["Al", "2d", 0, 0.5, 0.75], ["Se", "8g", 0.2288, 0.2638, 0.6348]], "relaxed_in": "r²SCAN+rVV10", "starting_structure": "a calculated one, made by putting other elements into a structure from the Materials Project or the Crystallography Open Database and relaxing it with the learned potential PET-OMat"}, "values": {"refractive_index_at_long_wavelengths": 2.93, "electronic_permittivity": 8.58, "refractive_index_at_589_nm": 3.9, "birefringence_at_long_wavelengths": 0.01, "birefringence_at_589_nm": 0.0, "abbe_number": null, "onset_of_direct_absorption_at_1_per_μm_eV": 1.09, "onset_above_band_gap_eV": 0.07, "onset_of_direct_absorption_at_10_per_μm_eV": 1.91, "direct_absorption_at_589_nm_per_μm": 20, "efficiency_of_an_ideal_solar_cell_0.5_μm_thick_by_direct_absorption_percent": 29.8}, "ground_state": {"method": "r²SCAN+rVV10", "program": "dft", "energy_above_hull_meV_per_atom": 33, "magnetic_order": "none"}, "notes_on_the_results": {"notes": ["Every transition is moved up by 0.56 eV, which makes the least direct gap 1.02 eV, as in HSE06. That is also its band gap.", "The transition across r²SCAN+rVV10's least direct gap, at Γ, is allowed: its Kane energy 2|p|²/m is 1.86 eV, as a mean over polarisations (0.00 across c and 5.6 along c). Another strong transition lies only 0.08 eV higher, and isn't counted.", "Some polarisation reaches 1 per μm at 1.04 eV, and at 1.12 eV all of them do, a spread of 0.08 eV. By axis, it is first reached at 1.12 eV across c and 1.04 eV along c.", "Up to 8 eV, the mean ε₂, smoothed by 0.1 eV, has peaks of 12 at 2.3 eV, 4.7 at 3.1 eV and 7.9 at 5.4 eV.", "Light of 589 nm lies above the direct gap, so the index there is the real part of a complex one, which we haven't tested and which can change fast with the wavelength. The index doesn't rise from 656 nm to 486, where it is 3.55 and 1.93, so it has no Abbe number.", "Sunlight (AM1.5G) offers 47.2 mA/cm² above the band gap of 1.02 eV, of which a film 500 nm thick on a mirror, with no reflection at its front, absorbs 44.5. With only the radiative loss of a perfect absorber with that gap, a film's efficiency would be 29.8%. That is as uncertain as the absorption near the edge.", "The shift exceeds the gap that it corrects, so the strength of the absorption near the edge is uncertain. If p, d or f levels of Tl form a band edge, spin–orbit coupling mixes them, which can shrink the spread between polarisations.", "Spin–orbit coupling, which is left out, narrows the least direct gap by 0.07 eV, and may move the onsets by as much."]}, "run_times": {"this_property": ["HSE06 single point with band energies (8 atoms, 75 k-points, bands at 4 k-points): 37 s on 16 vCPUs (Intel Xeon).", "r²SCAN+rVV10 single point with independent-particle optics (8 atoms, 144 k-points, 36-point k-mesh for the optics, 98 bands, k·p interpolation between the k-points): 49 s on 4 vCPUs (Intel Xeon).", "r²SCAN+rVV10 single point with independent-particle optics (8 atoms, 144 k-points, 1 k-point for the optics, 11 empty bands): 58 s on 4 vCPUs (Intel Xeon).", "Together these used 17 vCPU-minutes."]}}